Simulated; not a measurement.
{"material": "amorphous Ge₃₁Si₂₆Se₂₂Te₂₁", "family": "selector and phase-change alloys", "design": {"base": "Te", "second": "Si", "second_percent": 26, "third": "Ge", "third_percent": 31, "fourth": "Se", "fourth_percent": 22}, "nominal_atomic_percent": {"Ge": 31.0, "Se": 22.0, "Si": 26.0, "Te": 21.0}, "method": "One cell of this glass, which learned potentials quenched from the melt and DFT then relaxed. One cell's values scatter about the glass's. The melts were cooled under a load, which was chosen to bring six trial glasses near their measured densities. So fast a quench leaves more disorder than a real glass has, and the composition may really crystallise or unmix. VASP then calculated the cells in r²SCAN+rVV10 at one k-point, without spin. A cell counts as relaxed if no force is over 0.15 eV/Å. A learned potential proposes how the ions follow a strain or a field, and directions in which it slides are pinned. That can leave one cell's modulus a fifth too high. The moduli are Voigt's averages, an upper bound. Neighbours are counted within 0.4 Å of the sum of their covalent radii but not across four-membered rings, and their means are over the atoms. The mean bond length averages each kind of bond's median. The formation energy is from the elements' crystals and molecules, whose runs had their own cutoff and k-meshes, with no correction. The electrons' responses are plain r²SCAN's. The spectrum is of independent electrons on a finer mesh, with the empty bands raised by HSE06's shift. Tauc's line is fitted where α is 100,000 to 400,000 per cm. The index is at 1550 nm, from that spectrum alone. The index leaves out the defects' absorption, below the Tauc gap or under 0.25 eV in r²SCAN. A nearly gapless cell's index can be a fifth from the others'.", "check_against_measurements": {"summary": "Against measurements on chalcogenide films and glasses, this method's mean error, and its root-mean-square error in a change, were: density 3% low and 4% (32 cases, and 1 with no value); Young's modulus 14% low and 20% (32 cases); index 7% high and 11% (18 cases); dielectric constant κ 4% high and 24% (8 cases, and 2 with no value); Tauc gap 22% low and 29% (27 cases). Over amorphous materials of all sorts, they were 1% high and 2% for 50 bond lengths, and 1% high and 13% for 53 coordination numbers. Between like materials the Tauc gap did no better than predicting no change. There were too few cases to judge dielectric constant κ. No formation energy or thermal conductivity was compared.", "properties": {"density": {"bar": "met", "least_change_taken_as_resolved": "10%"}, "Young's modulus": {"bar": "missed, with an error in a change of 20%, against a bar of 13% and 44% for predicting no change", "least_change_taken_as_resolved": "22%"}, "refractive index": {"bar": "missed, with an error in a change of 11%, against a bar of 3.5% and 22% for predicting no change", "least_change_taken_as_resolved": "13%"}, "mean bond length": {"bar": "missed, with an error in a change of 2.7% among films, against a bar of 2% and 22% for predicting no change", "least_change_taken_as_resolved": "4%"}, "mean coordination number": {"bar": "missed, with an error in a change of 13% (15% among films), against a bar of 10% and 69% for predicting no change", "least_change_taken_as_resolved": "17%"}}, "failed": {"Tauc gap, between like materials": "an error in a change of 29%, against a bar of 9% and 24% for predicting no change"}}, "atoms_in_the_cell": {"Ge": 31, "Se": 22, "Si": 26, "Te": 21}, "density_g_per_cm3": 4.457, "youngs_modulus_gpa": 40.53, "mean_coordination": 3.12, "mean_bond_length_angstrom": 2.471, "formation_energy_ev_per_atom": -0.017, "refractive_index": 3.585, "tauc_gap_ev": 0.847, "bulk_modulus_gpa": 29.01, "shear_modulus_gpa": 15.993, "hse06_gap_between_levels_at_gamma_ev": 0.541, "failures": ["It gave no response to a field. Its ε∞ was very uneven or far too large, as a level in the gap can make it, and is left out."], "structure_from_the_learned_potential": {"cubic_cell_side_angstrom": 14.103, "positions_angstrom": {"Ge": [[3.871, 12.169, 1.431], [5.387, 1.463, 13.836], [1.38, 8.816, 2.091], [1.552, 1.57, 2.347], [11.982, 4.376, 3.148], [5.018, 13.123, 13.533], [10.862, 2.377, 5.953], [11.658, 10.304, 13.045], [2.385, 12.427, 7.061], [3.071, 13.755, 3.183], [6.955, 11.773, 12.641], [2.437, 10.438, 0.519], [5.637, 4.54, 10.956], [5.799, 3.724, 8.499], [5.36, 12.193, 9.596], [4.031, 7.183, 9.744], [0.589, 8.614, 8.223], [0.366, 2.641, 5.581], [0.345, 4.978, 6.312], [5.468, 10.548, 2.561], [12.222, 9.171, 8.552], [6.726, 2.671, 12.214], [12.123, 0.034, 2.863], [4.221, 8.968, 13.69], [8.12, 0.4, 4.389], [13.434, 2.19, 3.383], [2.352, 10.799, 10.927], [1.135, 8.292, 5.772], [1.939, 0.724, 7.873], [6.275, 10.324, 10.752], [1.002, 4.852, 8.748]], "Se": [[9.448, 9.569, 5.817], [1.524, 1.12, 14.052], [2.898, 3.594, 2.024], [10.744, 6.039, 6.879], [9.706, 4.246, 10.869], [12.942, 4.576, 9.825], [9.109, 2.234, 7.752], [4.111, 4.815, 7.074], [6.277, 5.018, 1.771], [5.243, 7.218, 4.385], [0.94, 1.692, 10.937], [2.552, 1.764, 5.76], [8.36, 3.112, 4.431], [1.476, 6.98, 9.834], [8.128, 10.288, 14.096], [4.081, 2.057, 9.277], [8.65, 13.454, 12.229], [11.721, 9.736, 1.385], [5.945, 0.201, 7.056], [1.895, 6.159, 4.973], [10.561, 7.06, 13.139], [3.95, 8.558, 7.644]], "Si": [[1.284, 10.921, 8.698], [9.616, 2.13, 9.967], [7.851, 3.361, 2.238], [12.387, 5.704, 5.287], [7.615, 9.199, 7.19], [2.365, 3.286, 10.139], [4.178, 9.144, 11.266], [11.13, 8.286, 6.625], [8.671, 3.918, 12.918], [6.334, 9.073, 0.834], [4.797, 12.246, 7.269], [5.95, 10.524, 6.051], [8.225, 10.094, 9.258], [7.497, 6.935, 1.278], [4.575, 9.412, 4.493], [0.882, 10.758, 12.817], [13.183, 2.337, 9.819], [2.303, 9.782, 4.235], [11.215, 7.543, 1.208], [7.763, 0.998, 10.842], [5.083, 6.816, 6.632], [8.439, 6.205, 13.382], [7.001, 13.783, 9.047], [1.936, 12.114, 4.685], [6.628, 1.414, 1.753], [3.263, 2.586, 0.026]], "Te": [[13.347, 12.536, 13.249], [12.941, 11.68, 8.683], [9.029, 12.38, 8.487], [13.169, 1.276, 7.475], [13.855, 12.067, 3.457], [11.552, 0.817, 10.89], [13.268, 6.063, 1.554], [6.746, 6.857, 11.634], [12.742, 8.206, 4.614], [7.342, 6.717, 7.65], [10.761, 13.897, 5.18], [3.179, 4.54, 12.276], [8.479, 13.859, 1.758], [5.182, 1.17, 3.817], [9.995, 3.226, 0.864], [3.539, 13.174, 11.231], [9.412, 7.029, 2.925], [13.769, 8.65, 12.33], [7.303, 11.58, 4.133], [10.134, 8.652, 10.129], [3.24, 7.061, 1.073]]}}, "structure_relaxed_by_dft": {"cubic_cell_side_angstrom": 14.021, "positions_angstrom": {"Ge": [[3.828, 12.081, 1.391], [5.395, 1.473, 13.807], [1.52, 8.675, 2.095], [1.509, 1.478, 2.364], [12.23, 4.553, 2.969], [5.002, 13.058, 13.444], [10.535, 2.537, 5.611], [11.491, 10.43, 12.914], [2.323, 12.32, 6.97], [3.035, 13.612, 3.15], [6.89, 11.677, 12.564], [2.368, 10.362, 0.466], [5.646, 4.548, 10.918], [5.834, 3.742, 8.495], [5.292, 12.153, 9.517], [4.026, 7.116, 9.679], [0.563, 8.562, 8.276], [0.38, 2.532, 5.549], [0.342, 4.878, 6.274], [5.438, 10.476, 2.501], [12.127, 9.074, 8.644], [6.717, 2.633, 12.14], [12.034, 0.065, 2.783], [4.146, 8.843, 13.583], [8.019, 0.059, 4.316], [13.334, 2.241, 3.345], [2.322, 10.781, 10.858], [1.143, 8.236, 5.849], [1.9, 0.672, 7.869], [6.181, 10.27, 10.68], [1.034, 4.813, 8.698]], "Se": [[9.466, 9.573, 5.886], [1.586, 1.019, 13.986], [2.882, 3.486, 2.12], [10.603, 5.95, 6.686], [9.582, 4.263, 10.77], [12.813, 4.548, 9.63], [8.981, 2.208, 7.641], [4.14, 4.756, 7.025], [6.286, 4.904, 1.75], [5.276, 7.141, 4.351], [0.874, 1.756, 10.934], [2.608, 1.759, 5.75], [8.285, 3.347, 4.528], [1.466, 6.934, 9.847], [8.082, 10.089, 13.915], [4.125, 2.106, 9.307], [8.654, 13.254, 12.042], [11.439, 9.946, 1.394], [5.847, 0.249, 6.995], [1.886, 6.136, 4.97], [10.621, 6.882, 13.193], [3.958, 8.489, 7.597]], "Si": [[1.275, 10.859, 8.636], [9.557, 2.144, 9.838], [7.9, 3.298, 2.29], [12.364, 5.714, 5.207], [7.583, 9.156, 7.192], [2.372, 3.268, 10.14], [4.1, 9.093, 11.167], [11.077, 8.198, 6.683], [8.644, 3.883, 12.861], [6.26, 8.965, 0.788], [4.733, 12.19, 7.198], [5.915, 10.455, 6.032], [8.152, 10.074, 9.23], [7.456, 6.873, 1.32], [4.583, 9.329, 4.446], [0.812, 10.753, 12.712], [13.084, 2.314, 9.688], [2.299, 9.655, 4.247], [11.089, 7.743, 1.274], [7.747, 0.974, 10.758], [5.109, 6.752, 6.6], [8.437, 6.151, 13.376], [6.929, 13.74, 8.976], [1.874, 11.972, 4.612], [6.685, 1.332, 1.773], [3.257, 2.566, 0.081]], "Te": [[13.24, 12.595, 13.108], [12.835, 11.581, 8.509], [8.906, 12.327, 8.28], [13.097, 1.135, 7.414], [13.668, 11.92, 3.502], [11.46, 0.838, 10.835], [13.38, 6.505, 1.571], [6.74, 6.877, 11.667], [12.699, 8.251, 4.683], [7.361, 6.675, 7.667], [10.692, 13.856, 5.08], [3.178, 4.555, 12.237], [8.48, 13.638, 1.641], [5.177, 1.0, 3.802], [10.027, 3.167, 0.863], [3.496, 13.164, 11.179], [9.33, 7.087, 2.995], [13.528, 8.668, 12.271], [7.359, 11.376, 4.093], [10.005, 8.621, 10.226], [3.22, 6.891, 1.059]]}}, "run_times": ["melt and quench on a learned NEP in LAMMPS, and an anneal on PET-MAD-S 1.6, 6 runs (100 atoms): 1,159 to 1,689 s each on 4 vCPUs (AMD EPYC).", "r²SCAN+rVV10 relaxation in VASP, 6 runs (100 atoms): 347 to 2,303 s each on 16 vCPUs (AMD EPYC).", "r²SCAN response to a field in VASP, 4 runs (100 atoms): 2,263 to 4,394 s each on 16 vCPUs (AMD EPYC).", "r²SCAN+rVV10 force constants in VASP, 4 runs (100 atoms): 376 to 1,238 s each on 16 vCPUs (AMD EPYC).", "r²SCAN+rVV10 elastic constants in VASP, 6 runs (100 atoms): 773 to 1,198 s each on 16 vCPUs (AMD EPYC).", "HSE06 levels in VASP, 4 runs (100 atoms): 122 to 287 s each on 16 vCPUs (AMD EPYC).", "r²SCAN optical spectrum in VASP, 4 runs (100 atoms): 450 to 908 s each on 16 vCPUs (AMD EPYC)."]}